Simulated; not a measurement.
{"formula": "ZrV4Ru5", "space_group": "P4/mmm", "property": "electric field gradients and quadrupole couplings", "method": {"name": "r²SCAN", "program": "dft", "known_error": "In our tests on 74 crystals, none a known magnet or with a U, 83 quadrupole couplings lay typically 10% from the measured ones, but small ones can be far off, and in four salts with nearly degenerate d orbitals Fe's Mössbauer splittings were mostly 1.6 to 3 times too large."}, "notes": ["The gradients are for atoms at rest. Vzz is the tensor's principal value of largest size. A coupling is the size of eQVzz/h, for the isotope's tabulated quadrupole moment Q (Stone, IAEA, INDC(NDS)-0833, 2021). A site's number counts its element's sites in the structure's order.", "The gradients are those of the magnetic state, whose order, uneven filling of the orbitals or slight distortion can give a site a gradient or an asymmetry that the structure's symmetry forbids. Where it makes a site's atoms differ, the largest is given. An NQR line leaves out the hyperfine field of that order, which would split it.", "The remaining notes are on the crystal's structure and ground state.", "r²SCAN can give a metal moments that are too large, or that the real one lacks, and can choose the wrong order."], "caution": "Some of these results are doubtful; see the notes after them.", "structure": {"cell": {"a": 2.978, "c": 16.047}, "sites": [["Zr", "1a", 0, 0, 0], ["V", "2g", 0, 0, 0.2131], ["V", "2g", 0, 0, 0.405], ["Ru", "1d", 0.5, 0.5, 0.5], ["Ru", "2h", 0.5, 0.5, 0.1311], ["Ru", "2h", 0.5, 0.5, 0.3139]], "relaxed_in": "r²SCAN", "starting_structure": "a calculated one from the Alexandria database"}, "values": {"sites": {"Zr": {"Vzz_1e21_V_per_m2": -8.77, "asymmetry": 0.0, "isotope": "91Zr", "quadrupole_coupling_size_MHz": 37.3, "highest_NQR_line_MHz": 11.2}, "V1": {"Vzz_1e21_V_per_m2": 1.14, "asymmetry": 0.0, "Vzz_axis": "along c", "isotope": "51V", "quadrupole_coupling_size_MHz": 1.43, "highest_NQR_line_MHz": 0.306}, "V2": {"Vzz_1e21_V_per_m2": 0.28, "asymmetry": 0.0, "Vzz_axis": "along c", "isotope": "51V", "quadrupole_coupling_size_MHz": 0.349, "highest_NQR_line_MHz": 0.075}, "Ru1": {"Vzz_1e21_V_per_m2": 0.6, "asymmetry": 0.0, "isotope": "101Ru", "quadrupole_coupling_size_MHz": 6.64, "highest_NQR_line_MHz": 1.99}, "Ru2": {"Vzz_1e21_V_per_m2": -5.58, "asymmetry": 0.0, "isotope": "101Ru", "quadrupole_coupling_size_MHz": 62.0, "highest_NQR_line_MHz": 18.6}, "Ru3": {"Vzz_1e21_V_per_m2": -0.64, "asymmetry": 0.0, "isotope": "101Ru", "quadrupole_coupling_size_MHz": 7.17, "highest_NQR_line_MHz": 2.15}}}, "ground_state": {"method": "r²SCAN", "program": "dft", "energy_above_hull_meV_per_atom": 45, "magnetic_order": "antiferromagnetic", "kind_of_order_is_decided_in_this_method": false}, "notes_on_the_results": {"notes": ["At V2, a coarser mesh of k-points changes the gradient by 10%.", "By Löwdin's projections, V1's d orbitals hold 3.81 electrons, and dxy + dx²−y² − (dxz + dyz)/2 − dz² is +0.08, with z along the axis of Vzz; V2's d orbitals hold 3.81 electrons, and dxy + dx²−y² − (dxz + dyz)/2 − dz² is 0.00, with z along the axis of Vzz. These counts move charge from anions to cations, so they compare only between sites with like neighbours, and to about 0.03 electron. A positive imbalance makes Vzz more positive, but uneven p orbitals, which aren't counted, often outweigh it.", "At Zr, Ru1, Ru2 and Ru3, a coarser mesh of k-points may change the gradient by up to a quarter, or by 0.04 × 10²¹ V/m² where it is small.", "The remaining notes are on the crystal's structure and ground state.", "The magnetic order is undecided, since the lowest states are too close to rank with confidence."]}, "run_times": {"this_property": ["r²SCAN single point with electric field gradients, 2 runs (20 atoms, spin-polarised): 56 s (288 k-points) and 95 s (648 k-points) on 16 vCPUs (AMD EPYC).", "r²SCAN single point (20 atoms, 288 k-points, spin-polarised): 55 s on 16 vCPUs (AMD EPYC).", "Together these used 55 vCPU-minutes."]}}